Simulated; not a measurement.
{"formula": "Cs3Rb2KAs2", "space_group": "P3m1", "property": "effective masses", "method": {"name": "r²SCAN+rVV10 without spin–orbit coupling or phonons, as the bare bands' conductivity masses, averaged over each edge's carriers at 300 K", "program": "The DFT code and BoltzTraP2 26.3.1"}, "notes": ["A carrier's mass is the harmonic mean over directions.", "The distance to the next band is the least at one k-point, among the states within 0.1 eV of the edge."], "caution": "Some of these results are doubtful; see the notes after them.", "structure": {"cell": {"a": 6.042, "c": 11.003}, "sites": [["Cs", "1a", 0, 0, 0], ["Cs", "1a", 0, 0, 0.3354], ["Cs", "1b", "1/3", "2/3", 0.5059], ["Rb", "1c", "2/3", "1/3", 0.1562], ["Rb", "1c", "2/3", "1/3", 0.6765], ["K", "1b", "1/3", "2/3", 0.8433], ["As", "1a", 0, 0, 0.6739], ["As", "1b", "1/3", "2/3", 0.1603]], "relaxed_in": "r²SCAN+rVV10", "starting_structure": "a calculated one from the Open Quantum Materials Database"}, "values": {"electron_mass_mₑ": 0.2, "electron_masses_by_direction_mₑ": {"in the ab plane": 0.21, "along c": 0.18}, "electron_density_of_states_mass_mₑ": 0.19, "effective_density_of_conduction_states_at_300_K_per_cm3": 2e+18, "conduction_bottom_at": "Γ", "distance_to_the_next_conduction_band_eV": 1.77, "hole_mass_mₑ": 2.4, "hole_masses_by_direction_mₑ": {"in the ab plane": 2.3, "along c": 2.8}, "hole_density_of_states_mass_mₑ": 4.4, "effective_density_of_valence_states_at_300_K_per_cm3": 2.3e+20, "valence_top_at": "M", "distance_to_the_next_valence_band_eV": 0.08}, "ground_state": {"method": "r²SCAN+rVV10", "program": "dft", "energy_above_hull_meV_per_atom": 21, "magnetic_order": "none"}, "notes_on_the_results": {"notes": ["The gap of these bands, 0.20 eV, is well under HSE06's with spin–orbit coupling, 0.47, so a light band's mass is probably too light.", "The remaining notes are on the crystal's structure and ground state.", "In r²SCAN+rVV10, a gap as narrow as this crystal's is often half the real one, or less."], "on_the_method": {"known_error": "These bands' gap is far from HSE06's, which our tests don't cover, and a light band's mass can then be off by a factor of two or more."}}, "run_times": {"this_property": ["r²SCAN+rVV10 single point with band energies, 2 runs (8 atoms, 75 k-points): 24 s (bands at 28 k-points) and 28 s (bands at 31 k-points) on 4 vCPUs (Intel Xeon).", "r²SCAN+rVV10 single point with band energies, 4 runs (8 atoms, 75 k-points): from 5 s (bands at 58 k-points) to 15 s (bands at 320 k-points) on 16 vCPUs (AMD EPYC), summing to 40 s.", "BoltzTraP2, band interpolation and Boltzmann transport (8 atoms, 6 bands, 253 irreducible k-points): 12 s on 4 vCPUs (Intel Xeon).", "Together these used 15 vCPU-minutes."]}}